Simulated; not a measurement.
{"formula": "Li3NiCoMnO6", "space_group": "C2", "property": "relaxed structure and ground state", "method": {"name": "r²SCAN+D4", "program": "dft", "in_general": "The crystal is relaxed with density functional theory in a plane-wave PAW code, using r²SCAN+D4, with spin. That is r²SCAN, a meta-GGA functional, with the D4 correction for dispersion forces. DFT starts from a learned potential's guess (PET-MAD or PET-OMat) where that lies near the starting structure, and from the starting structure too where the guess goes far. A few collinear magnetic orders are tried wherever a moment survives, and the relaxation keeps the starting symmetry unless such an order lowers it. All this is at 0 K, for perfectly ordered crystals, without zero-point energy, spin–orbit coupling or a Hubbard U. D4 adds an attraction between pairs of atoms, whose strength goes by their elements, their numbers of neighbours and their estimated charges, and a term for triples. For many elements the pairs' strength can change abruptly with the number of neighbours, which put steps of up to 40 meV per atom in the energies of their measured crystals as we scaled the cells. Such steps turned up with Be, Na, Mg, K, Ca, Cr, Mn, Fe, Co, Ni, Rb, Sr, Tc, Ru, Pd, In, Sn, Cs, Ba, Eu, Re, Os, Tl and Pb, though seldom with some of them. Smaller ones, of up to about 7 meV per atom, also turned up with some of the other elements, most often Mo and W.", "caveats": ["The real crystal has Ni, Co and Mn mixed on one site. This is an ordered model of it."]}, "notes": ["The dispersion term of r²SCAN+D4 can change abruptly with an atom's number of neighbours. As we scaled measured crystals' cells, this put steps of up to 36 meV per atom in the energies of some with Mn, and of up to 9 meV per atom in the energies of some with Co, and of up to 12 meV per atom in the energies of some with Ni. We didn't check this crystal or its elements' references for such a step. One could make its cell and energy wrong."], "caution": "Some of these results are doubtful; see the notes after them.", "structure": {"cell": {"a": 4.94, "b": 8.525, "c": 4.98, "beta": 109.42}, "sites": [["Li", "2a", 0, 0, 0], ["Li", "2a", 0, 0.3312, 0], ["Li", "2a", 0, 0.6705, 0], ["Ni", "2b", 0, 0.1667, 0.5], ["Co", "2b", 0, 0.833, 0.5], ["Mn", "2b", 0, 0.4992, 0.5], ["O", "4c", 0.2235, 0.6649, 0.7269], ["O", "4c", 0.2473, 0.491, 0.2769], ["O", "4c", 0.2507, 0.3431, 0.7255]], "relaxed_in": "r²SCAN+D4", "starting_structure": "a calculated one from the Materials Project", "before_relaxation": {"space_group": "C2", "cell": {"a": 5.041, "b": 8.854, "c": 5.12, "beta": 108.85}, "sites": [["Li", "2a", 0, 0, 0], ["Li", "2a", 0, 0.3322, 0], ["Li", "2a", 0, 0.6652, 0], ["Ni", "2b", 0, 0.1656, 0.5], ["Co", "2b", 0, 0.8304, 0.5], ["Mn", "2b", 0, 0.4996, 0.5], ["O", "4c", 0.2273, 0.658, 0.7309], ["O", "4c", 0.2406, 0.496, 0.2742], ["O", "4c", 0.2451, 0.3435, 0.7255]]}}, "values": {"volume_Å3_per_atom": 8.24, "density_g_per_cm3": 4.86, "formation_energy_eV_per_atom": -1.929, "band_gap_eV": 1.69, "least_direct_gap_eV": 1.78, "magnetic_order": "antiferromagnetic", "net_spin_moment_μB_per_formula_unit": 0.0, "largest_atomic_spin_moment_μB": 2.54}, "notes_on_the_results": {"notes": ["Relaxed Li₃NiCoMnO₆: space group C2, 12 atoms in the primitive cell, 8.24 Å³ per atom, 4.86 g/cm³", "Neighbours: Li1, Li2 and Li3 have 6 O at 2.01 to 2.15 Å [LiO₆ octahedron, angles 83 to 97°]. Ni has 6 O (4 at 2.03 and 2 at 2.04 Å) [NiO₆ octahedron, angles 84 to 96°]. Co has 6 O (2 at 1.92 and 4 at 1.93 Å) [CoO₆ octahedron, angles 84 to 93°]. Mn has 6 O at 1.91 Å [MnO₆ octahedron, angles 84 to 93°]. O1, O2 and O3 have 1 Mn at 1.91 Å, 1 Co at 1.92 to 1.93 Å, 3 Li at 2.01 to 2.15 Å and 1 Ni at 2.03 to 2.04 Å. The shortest Li–Li distance is 2.81 Å, Ni–Mn 2.83 Å, Ni–Co 2.84 Å, Co–Mn 2.85 Å, Li–Co 2.85 Å, Li–Ni 2.86 Å and Li–Mn 2.87 Å.", "Formation energy: −1.929 eV per atom, from bcc Li (space group Im-3m), ferromagnetic fcc Ni (space group Fm-3m), ferromagnetic fcc Co (space group Fm-3m; r²SCAN+D4 puts this form 26 meV per atom lower than hcp Co), antiferromagnetic δ-Mn (space group Im-3m, not its usual form) and O₂ molecules.", "Magnetism: antiferromagnetic, with no net moment. Spins are parallel out to 2.83 Å, and opposed in all of the Mn–Ni pairs at 2.85 Å. The spins form alternating (100) layers, 2.3 Å apart. The moments within atomic spheres, whose radii are about 0.4 of each atom's shortest bond and so grow with it, are Ni ±1.60, Mn ±2.54, O1 ±0.05, O2 ±0.05, O3 ±0.07 μB.", "This is the lowest state found from 18 collinear starts. On the structure relaxed from parallel spins, rougher runs with fewer k-points give the states these energies in meV per Ni or Mn atom, by the share of pairs that are opposed: 2/3 of Mn–Ni at 2.84 Å, half at 4.98 Å and all of Ni–Ni at 4.99 Å, −5.5; 2/3 of Mn–Ni at 2.84 Å, half at 4.98 Å and none of Ni–Ni at 4.99 Å, −5.5; this order (2/3 of Mn–Ni at 2.84 Å, all at 4.98 Å and none of Ni–Ni at 4.99 Å), −5.4; all of Mn–Ni at 2.84 Å, none at 4.98 Å and all of Ni–Ni at 4.99 Å, −4.3; Mn opposed to Ni (all of Mn–Ni at 2.84 Å, all at 4.98 Å and none of Ni–Ni at 4.99 Å), −3.8; parallel, 0. With each relaxed and with the full k-points, this state lies 6.7 meV per Ni or Mn atom below parallel spins. The order that is lowest in the list has no final run to set against this one, so the pattern of the opposed spins is in doubt. The list leaves out further states, from −5.3 up.", "Band gap (r²SCAN+D4): 1.69 eV, indirect. The least direct gap is 1.78 eV. That is in the zone of the magnetic cell, which is twice as large as the crystal's primitive cell and folds its bands."], "on_the_method": {"caveats": ["The order that is lowest in the list has no final run to set against this one, so the pattern of the opposed spins is in doubt."]}}, "run_times": {"this_calculation": ["r²SCAN+D4 single point, 27 runs: from 7 s (12 atoms, 5×5×5 k-mesh, light settings) to 49 s (12 atoms, 180 k-points, spin-polarised, light settings) on 4 vCPUs, summing to 12 min.", "r²SCAN+D4 single point, 31 runs (spin-polarised): from 6 s (24 atoms, 32 k-points, light settings) to 27 s (24 atoms, 224 k-points) on 16 vCPUs, summing to 6.6 min.", "r²SCAN+D4 relaxation, 5 runs (spin-polarised): from 8 s (12 atoms, 100 k-points, 5 steps) to 34 s (12 atoms, 192 k-points, 10 steps) on 16 vCPUs (AMD EPYC), summing to 85 s.", "r²SCAN+D4 single point with band energies, 3 runs (24 atoms, 224 k-points, spin-polarised): from 24 s (bands at 55 k-points) to 72 s (bands at 10 k-points) on 16 vCPUs, summing to 2.2 min.", "Together these used 3.5 vCPU-hours."]}}